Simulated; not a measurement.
{"formula": "CsCdScSe3", "space_group": "P2_1/m", "property": "Bader charges", "method": {"name": "r²SCAN+rVV10, with Bader's analysis of the density", "program": "our DFT code", "known_error": "In our tests on over 100 crystals, our DFT code's and VASP's mean charges of an element differed by 0.01 e in the median, and by about 0.3 e at most, in perchlorates, where our DFT code's match a calculation with all the electrons."}, "notes": ["Sites are numbered by element in the order of the structure's list, and are given only where an element's atoms differ by 0.05 e or more.", "A Bader charge is not an oxidation state: in a salt it's usually smaller, and in an alloy it also counts how the atoms share the space.", "Our own script averages the atoms' charges, and gives any maximum of the density on a bond between two like atoms of a non-metal or metalloid to those atoms.", "The remaining notes are on the crystal's structure and ground state.", "The gap in r²SCAN+rVV10 is typically 20 to 30% too narrow, by our tests."], "structure": {"cell": {"a": 9.13, "b": 4.105, "c": 10.36, "beta": 111.99}, "sites": [["Cs", "2e", 0.2333, 0.25, 0.2555], ["Cd", "2e", 0.0813, 0.25, 0.6176], ["Sc", "2e", 0.6679, 0.25, 0.1248], ["Se", "2e", 0.1275, 0.25, 0.8782], ["Se", "2e", 0.5191, 0.25, 0.8549], ["Se", "2e", 0.7685, 0.25, 0.4389]], "relaxed_in": "r²SCAN+rVV10", "starting_structure": "a calculated one from the Alexandria database"}, "values": {"mean_charges_e": {"Cs": 0.8, "Cd": 0.67, "Sc": 1.81, "Se": -1.1}, "charges_of_unlike_sites_e": {"Se1": -1.12, "Se2": -1.23, "Se3": -0.94}, "mean_basin_volumes_Å3": {"Cs": 37.6, "Cd": 19.4, "Sc": 11.2, "Se": 36.0}}, "ground_state": {"method": "r²SCAN+rVV10", "program": "our DFT code", "energy_above_hull_meV_per_atom": 42, "magnetic_order": "none"}, "notes_on_the_results": {"notes": ["The basins leave out 2% of the cell, where the density is under 0.001 electrons per bohr³."]}, "run_times": {"this_property": ["Our DFT code, r²SCAN+rVV10 single point with Bader charges (12 atoms, 120 k-points): 11 s on 16 vCPUs (Intel Xeon)."]}}